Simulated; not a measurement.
{"formula": "Sc8C3Se2", "space_group": "C2/m", "property": "Bader charges", "method": {"name": "r²SCAN, with Bader's analysis of the density", "program": "our DFT code", "known_error": "In our tests on over 100 crystals, our DFT code's and VASP's mean charges of an element differed by 0.01 e in the median, and by about 0.3 e at most, in perchlorates, where our DFT code's match a calculation with all the electrons."}, "notes": ["Sites are numbered by element in the order of the structure's list, and are given only where an element's atoms differ by 0.05 e or more.", "A Bader charge is not an oxidation state: in a salt it's usually smaller, and in an alloy it also counts how the atoms share the space.", "Our own script averages the atoms' charges, and gives any maximum of the density on a bond between two like atoms of a non-metal or metalloid to those atoms.", "Electrons between the atoms, as in an electride, count as an atom's unless the density has a maximum there."], "caution": "The crystal's structure or ground state is in some doubt; see the notes after the results.", "structure": {"cell": {"a": 12.713, "b": 6.937, "c": 5.894, "beta": 108.94}, "sites": [["Sc", "4i", 0.1014, 0, 0.7434], ["Sc", "4i", 0.3963, 0, 0.2736], ["Sc", "8j", 0.1008, 0.2369, 0.2409], ["C", "2a", 0, 0, 0], ["C", "4h", 0, 0.2544, 0.5], ["Se", "4i", 0.2529, 0, 0.5161]], "relaxed_in": "r²SCAN", "starting_structure": "a calculated one from the Alexandria database"}, "values": {"mean_charges_e": {"Sc": 1.4, "C": -2.45, "Se": -1.62}, "charges_of_unlike_sites_e": {"Sc1": 1.5, "Sc2": 1.27, "Sc3": 1.41, "C1": -2.62, "C2": -2.36}, "mean_basin_volumes_Å3": {"Sc": 14.7, "C": 20.8, "Se": 29.8}, "electrons_outside_the_atoms_per_formula_unit": 0.6}, "ground_state": {"method": "r²SCAN", "program": "our DFT code", "energy_above_hull_meV_per_atom": 52, "magnetic_order": "ferromagnetic", "kind_of_order_is_decided_in_this_method": false}, "notes_on_the_results": {"notes": ["The density has maxima away from the nuclei, whose 0.60 electrons per formula unit belong to no atom.", "The basins leave out 3% of the cell, where the density is under 0.001 electrons per bohr³ or belongs to no atom.", "The remaining notes are on the crystal's structure and ground state.", "The magnetic order is undecided, since a rougher run with opposed spins, which are slight within the atomic spheres, ended near or below parallel spins and wasn't followed up. DFT often gives a metal weak moments that the real one lacks, so this one's may not be real."]}, "run_times": {"this_property": ["Our DFT code, r²SCAN single point with Bader charges (13 atoms, 384 k-points, spin-polarised): 64 s on 16 vCPUs (AMD EPYC)."]}}